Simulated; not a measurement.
{"formula": "NaCeNiS3", "space_group": "Cmcm", "property": "relaxed structure and formation energy", "method": {"name": "r²SCAN", "program": "dft", "known_error": "On magnetic metals in our tests, it missed measured formation enthalpies by 0.08 eV per atom and volumes by 2% on average. Its competing phases and elements may have used any of our builds. Put on one zero, their energies agreed within 0.13 meV per atom in nine of ten, but about one magnetic run in fifty ended in another state."}, "notes": ["A learned potential took the relaxation's first steps, and DFT finished it. No distortion of lower symmetry was looked for, except any that an order of spins or orbitals brings, so the crystal may be unstable against one.", "The hull is built from a list of measured and predicted phases of these elements, in the same method. Most of those were relaxed by a learned potential and then loosely by DFT, which in a few left the potential's cell as it was.", "In our tests the cohesive energies of 22 transition metals missed by 0.4 eV per atom on average, and a compound carries its elements' errors in proportion.", "The states at the Fermi level are averaged over about 0.1 eV.", "A label such as S1 counts that element's sites, in the structure's order.", "Our list of phases has no other structure of this formula, so none was compared.", "r²SCAN leaves the 4f electron of trivalent Ce at the Fermi level, which can make an insulator a metal. A partly filled 4f shell has several states in r²SCAN, and a calculation can end in one that is up to 0.1 eV per atom above the lowest.", "Without a U, r²SCAN can turn an insulating sulfide or selenide with moments into a metal, as r²SCAN did GaV₄S₈ in our tests, though most such metals had no gap in HSE06 either.", "r²SCAN can give a metal moments that are too large, or that the real one lacks, and can choose the wrong order.", "The moment on Ce is the spin alone, without the orbital moment, which opposes the spin and is usually larger."], "caution": "Some of these results are doubtful; see the notes after them.", "values": {"formation_energy_eV_per_atom": -1.474, "energy_above_hull_meV_per_atom": 84, "cohesive_energy_eV_per_atom": 4.57, "band_gap_eV": 0.0, "states_at_fermi_level_per_eV_per_atom": 0.44, "unenhanced_sommerfeld_coefficient_mJ_per_K2_per_mol_of_atoms": 1.03, "density_g_per_cm3": 4.02, "volume_Å3_per_atom": 21.87, "magnetic_order": "antiferromagnetic", "kind_of_order_is_decided_in_this_method": false, "net_moment_μB_per_formula_unit": 0.0, "dimensions_of_bonding": 3, "is_polar": false, "nearest_neighbours_Å": {"Ni–S": 2.27, "Ce–S": 2.74, "Na–S": 3.01}, "neighbours": {"Na": "6 S at 3.01 Å [NaS₆ trigonal prism]", "Ce": "6 S (4 at 2.74 and 2 at 2.79 Å) and 4 Ni at 3.32 Å [CeS₆ octahedron, angles 84 to 96°]", "Ni": "4 S (2 at 2.27 and 2 at 2.29 Å) and 4 Ce at 3.32 Å [NiS₄ tetrahedron, angles 102 to 120°]", "S1": "2 Ni at 2.29 Å (120° apart), 2 Ce at 2.79 Å and 2 Na at 3.01 Å", "S2": "1 Ni at 2.27 Å, 2 Ce at 2.74 Å and 2 Na at 3.01 Å"}, "shortest_distances_of_other_pairs_Å": {"Na–Ni": 3.4, "Na–Na": 3.98, "Ce–Ce": 3.98, "Ni–Ni": 3.98}, "lowest_mixture_of_other_formulas": [{"formula": "NaCeS2", "space_group": "R-3m", "share_of_atoms": 0.667, "formation_energy_eV_per_atom": -2.094, "structure_is_from": "the Materials Project"}, {"formula": "NiS", "space_group": "P6_3/mmc", "share_of_atoms": 0.333, "formation_energy_eV_per_atom": -0.486}], "energy_above_that_mixture_meV_per_atom": 84}, "structure": {"cell": {"a": 3.981, "b": 12.463, "c": 10.58}, "sites": [["Na", "4c", 0, 0.2461, 0.25], ["Ce", "4a", 0, 0, 0], ["Ni", "4c", 0, 0.519, 0.25], ["S", "4c", 0, 0.9277, 0.25], ["S", "8f", 0, 0.3666, 0.5834]], "relaxed_in": "r²SCAN", "before_relaxation": {"source": "a calculated one from the Alexandria database", "space_group": "Cmcm", "cell": {"a": 3.935, "b": 12.635, "c": 10.537}, "sites": [["Na", "4c", 0, 0.2475, 0.25], ["Ce", "4a", 0, 0, 0], ["Ni", "4c", 0, 0.5214, 0.25], ["S", "4c", 0, 0.9279, 0.25], ["S", "8f", 0, 0.3664, 0.5818]]}}, "notes_on_the_results": {"notes": ["Through its 6 S, Na shares faces with 2 Na, edges with 2 Ce and 3 Ni, and corners with 8 Ce and 2 Ni. Through its 6 S, Ce shares edges with 2 Na, 2 Ce and 4 Ni, and corners with 8 Na and 2 Ce (Ce–S–Ce 142°). Through its 4 S, Ni shares edges with 3 Na and 4 Ce, and corners with 2 Na and 2 Ni (Ni–S–Ni 120°).", "The formation energy is relative to bcc Na, fcc Ce, ferromagnetic fcc Ni and orthorhombic S₈.", "The magnetic order is undecided, since the lowest states are too close to rank with confidence."]}, "run_times": {"relaxation_and_ground_state": ["The learned potential PET-OMat, first guess at the structure, which DFT may not use (12 atoms): 14 s on 4 vCPUs (AMD EPYC).", "r²SCAN single point, 2 runs (12 atoms): 25 s (160 k-points, light settings) and 37 s (48 k-points, spin-polarised) on 4 vCPUs (Intel Xeon).", "r²SCAN single point, 17 runs (spin-polarised): from 9 s (12 atoms, 160 k-points, light settings) to 1.8 min (24 atoms, 240 k-points) on 16 vCPUs, summing to 8.7 min.", "r²SCAN relaxation, 2 runs (spin-polarised, 6 steps): 35 s (12 atoms, 180 k-points) and 38 s (24 atoms, 40 k-points) on 16 vCPUs (Intel Xeon).", "r²SCAN single point with band energies (24 atoms, 240 k-points, bands at 120 k-points, spin-polarised): 60 s on 16 vCPUs (Intel Xeon).", "Together these used 3.0 vCPU-hours."]}}